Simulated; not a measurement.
{"material": "amorphous Hf₈₂La₁₈ oxide", "nominal_atomic_percent": {"Hf": 28.18, "La": 6.19, "O": 65.64}, "how_its_cells_were_made": "The learned potential PET-MAD-S 1.6 cooled 6 melts of about 99 atoms (starting temperature 4400 to 4500 K) at 96 to 98 K/ps, with its pressure corrected to DFT's, to 45% of their starting temperature, and then to 300 K in a few ps. VASP, in r²SCAN+rVV10 without spin, then relaxed each glass's atoms and volume at 0 K. Springs kept the hot anions from pairing. So fast a quench leaves more disorder than a real glass has, and the composition may really crystallise or unmix.", "cell": "Number 2 of 6. One cell's values scatter about the glass's.", "atoms_in_the_cell": {"Hf": 28, "La": 6, "O": 65}, "structure": {"method": "A learned potential's quench, last relaxed in r²SCAN+rVV10 by our DFT code.", "cubic_cell_side_angstrom": 10.906, "positions_angstrom": {"Hf": [[6.06, 0.56, 1.63], [5.66, 10.12, 5.68], [8.89, 3.64, 7.48], [0.19, 9.68, 5.28], [6.21, 4.39, 4.88], [4.85, 10.42, 9.1], [5.96, 7.37, 3.97], [0.52, 1.64, 2.67], [10.88, 7.55, 2.81], [6.0, 8.08, 0.8], [0.49, 2.89, 9.68], [9.23, 5.97, 10.59], [8.8, 4.89, 2.81], [8.33, 9.59, 3.0], [6.14, 2.19, 7.29], [1.8, 9.62, 0.26], [2.91, 9.86, 3.81], [2.96, 4.12, 7.51], [7.9, 8.53, 9.01], [3.85, 2.43, 4.01], [7.7, 3.01, 10.68], [8.98, 0.39, 7.45], [3.12, 6.92, 1.66], [9.66, 10.82, 0.37], [2.51, 6.42, 9.68], [8.67, 1.58, 4.28], [0.06, 8.75, 8.28], [0.94, 4.59, 1.38]], "La": [[2.35, 0.79, 7.0], [3.91, 2.72, 10.85], [6.04, 5.54, 8.78], [3.13, 7.52, 6.38], [8.87, 7.05, 5.97], [0.74, 4.36, 4.85]], "O": [[10.03, 9.01, 1.68], [5.89, 3.84, 10.52], [4.59, 0.97, 7.76], [7.23, 7.22, 7.72], [4.22, 7.27, 10.76], [7.34, 7.92, 2.41], [1.32, 0.27, 3.98], [0.21, 7.96, 6.4], [8.25, 2.07, 6.28], [0.16, 9.82, 10.05], [5.57, 2.47, 5.38], [5.26, 6.15, 5.42], [2.69, 2.79, 5.89], [5.28, 9.63, 1.74], [8.69, 10.51, 9.41], [7.04, 8.81, 4.91], [6.13, 9.09, 9.85], [4.73, 4.11, 3.59], [4.42, 8.66, 4.53], [7.43, 5.9, 4.06], [0.91, 0.21, 1.21], [5.0, 6.86, 2.27], [8.14, 4.69, 0.94], [2.79, 5.16, 0.52], [10.17, 6.13, 1.48], [5.39, 0.86, 10.56], [4.38, 1.59, 2.19], [2.27, 2.36, 8.81], [1.38, 8.44, 3.95], [3.04, 10.33, 9.8], [7.0, 4.28, 6.84], [2.25, 9.69, 5.83], [7.4, 2.0, 1.37], [2.03, 3.02, 3.16], [9.57, 0.62, 2.61], [10.79, 4.62, 10.55], [9.74, 7.47, 9.29], [4.74, 9.29, 7.25], [1.88, 7.94, 8.55], [4.14, 0.37, 4.75], [10.07, 6.02, 3.98], [7.87, 3.44, 3.89], [7.47, 7.07, 10.54], [9.81, 1.89, 10.72], [10.42, 3.63, 2.45], [7.04, 0.26, 3.61], [4.78, 3.55, 8.06], [10.54, 2.25, 4.51], [9.0, 9.13, 7.37], [8.49, 4.62, 9.24], [7.8, 10.2, 1.07], [1.62, 6.03, 2.75], [3.82, 5.99, 8.22], [7.59, 2.2, 8.74], [10.3, 2.25, 8.03], [9.34, 10.84, 5.36], [1.54, 7.52, 0.32], [1.45, 2.75, 0.6], [0.18, 10.58, 7.27], [1.62, 4.76, 8.88], [9.7, 8.57, 4.17], [2.3, 5.4, 6.11], [9.93, 4.94, 6.51], [2.82, 8.97, 1.95], [6.9, 0.09, 7.03]]}}, "density": {"method": "The volume that VASP's r²SCAN+rVV10 gave after the learned potential's quench.", "known_error": "It was 4% from the measured density (root mean square) in 45 oxide glasses and dense films.", "g_per_cm3": 8.8}, "thermal_conductivity": {"method": "Calculated by the harmonic theory of Allen and Feldman, in r²SCAN+rVV10 without spin, by our plane-wave PAW DFT code. That relaxed the cell's atoms again at its volume, to 0.003 eV/Å, and found its force constants by perturbation theory, at 500 eV and Γ. They were interpolated to 4×4×4 wavevectors, with the long-ranged forces of the Born charges. A mode's diffusivity sums its couplings to the others by the heat flux, and we gave that sum's delta function a Gaussian's standard deviation of 1.1 meV, which is four spacings of the lower half of the modes. The modes have Bose–Einstein statistics, and the structure is frozen at every temperature. Anharmonicity, the long free paths of sound waves, any electrons' heat and a film's interfaces are left out.", "known_error": "It usually reads low, and it failed its check on films. For about 55 bulk oxide glasses at room temperature, it gave a median 0.8 of the measured value, and 0.65 to 1.1 for eight in ten. About a quarter of those were measured as diffusivities, which we multiplied by our own heat capacities. For 19 oxide and nitride films the median was 0.8 too, but that range was 0.5 to 1.6, and it predicted the changes between one laboratory's films no better than assuming none. In–Zn and In–Ga–Zn oxides read 0.45 to 0.75, and no oxide of Hf or Zr could be checked. Other temperatures are nearly unchecked, and the cold values can be much lower still, as Si₃N₄'s was at 100 K.", "at_300_k_w_per_m_k": 0.781, "along_x_y_and_z_at_300_k_w_per_m_k": [0.744, 0.815, 0.786], "by_temperature_w_per_m_k": {"100 K": 0.4, "150 K": 0.541, "200 K": 0.648, "250 K": 0.726, "300 K": 0.781, "400 K": 0.85, "500 K": 0.888, "600 K": 0.911}}, "dielectric_response": {"method": "Perturbation theory in r²SCAN+rVV10 by our DFT code, on a shifted 2×2×2 mesh, with the ions' part from the harmonic modes at Γ. One soft mode can dominate that part in a cell.", "known_error": "These weren't themselves checked against measurements. In 356 oxide cells both constants were a median 2% above those of a method in VASP, whose static constant erred by about 25% against measured oxides. That one was 1.6 to 1.8 times too high for five of nine films with much La or Zr, and only 0.4 to 0.6 of the four highest measured constants, those of Nb₂O₅, SrTa₂O₆, LaLuO₃ and a bismuth borate.", "electronic_dielectric_constant": 4.3, "static_dielectric_constant": 23.8, "mean_born_charges_e": {"Hf": 4.92, "La": 4.31, "O": -2.52}}, "run_times": ["r²SCAN+rVV10 relaxation, perturbation theory with a field and Allen–Feldman sums in our DFT code (99 atoms): 888 s on 16 vCPUs (AMD EPYC)."]}